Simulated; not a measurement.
{"formula": "SrMoSbO6", "space_group": "P-31c", "property": "a calculation that gave no result", "of": {"calculation": "magnetocrystalline anisotropy", "settings": {"functional": "r2SCAN", "self-consistent": false}}, "method": {"name": "magnetocrystalline anisotropy, for the crystal as relaxed in r²SCAN+U (U = 2.7 eV on Mo)", "program": "dft"}, "notes": ["The remaining notes are on the crystal's structure and ground state.", "The gap in r²SCAN+U may be too narrow, but a U on Mo or W can also open a gap in a crystal that is really a metal.", "r²SCAN+U can choose the wrong magnetic order, or give one to a crystal that really has none.", "A U can give moments to a compound with one d electron that really has none, as it does the metal SrVO₃, and VO₂, whose ions really pair."], "structure": {"cell": {"a": 5.324, "c": 10.585}, "sites": [["Sr", "2b", 0, 0, 0], ["Mo", "2c", "1/3", "2/3", 0.25], ["Sb", "2d", "2/3", "1/3", 0.25], ["O", "12i", 0.0013, 0.3878, 0.1464]], "relaxed_in": "r²SCAN+U (U = 2.7 eV on Mo)", "starting_structure": "a calculated one from the Alexandria database"}, "ground_state": {"method": "r²SCAN+U", "program": "dft", "energy_above_hull_meV_per_atom": 89, "magnetic_order": "antiferromagnetic"}, "notes_on_the_results": {"notes": ["The anisotropy is not settled, since second variation couldn't be solved, and self-consistent runs alone aren't made for an order of so low a symmetry. The finest k-mesh has 45 points, with a smearing of 0.05 eV."]}, "run_times": {"this_calculation": ["r²SCAN single point with force-theorem magnetic anisotropy, stopped by an error (36 atoms, 24 k-points, spin-polarised): 3.8 min on 16 vCPUs (AMD EPYC).", "r²SCAN single point, 2 runs (36 atoms, spin-polarised): 31 s (45 k-points) and 32 s (24 k-points) on 16 vCPUs (AMD EPYC).", "pymatgen, Ewald sums of magnetic dipoles: 1 s on 4 vCPUs (AMD EPYC).", "Together these used 77 vCPU-minutes."]}}